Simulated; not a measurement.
{"formula": "CaAlSiN3", "space_group": "Cc", "property": "relaxed structure and ground state", "method": {"name": "revPBE", "program": "dft", "in_general": "The crystal is relaxed with density functional theory in a plane-wave PAW code, using revPBE, a GGA functional, with spin. DFT starts from a learned potential's guess (PET-MAD or PET-OMat) where that lies near the starting structure, and from the starting structure too where the guess goes far. A few collinear magnetic orders are tried wherever a moment survives, and the relaxation keeps the starting symmetry unless such an order lowers it. All this is at 0 K, for perfectly ordered crystals, without zero-point energy, spin–orbit coupling, a Hubbard U or long-range dispersion forces.", "caveats": ["Al and Si are usually mixed on one site. Here they are ordered, in Cc."]}, "values": {"volume_Å3_per_atom": 12.12, "density_g_per_cm3": 3.13, "formation_energy_eV_per_atom": -1.142, "band_gap_eV": 3.45, "least_direct_gap_eV": 3.48, "magnetic_order": "none"}, "structure": {"cell": {"a": 9.966, "b": 5.722, "c": 5.101, "beta": 90.07}, "sites": [["Ca", "4a", 0, 0.1872, 0], ["Al", "4a", 0.1762, 0.3407, 0.4672], ["Si", "4a", 0.3281, 0.157, 0.9725], ["N", "4a", -0.0053, 0.2516, 0.5082], ["N", "4a", 0.2156, 0.3595, 0.1034], ["N", "4a", 0.2927, 0.1161, 0.6301]], "relaxed_in": "revPBE", "starting_structure": "a guess, made by putting its elements into the structure of NaSi2N3 from the Materials Project", "before_relaxation": {"space_group": "Cc", "cell": {"a": 9.791, "b": 5.683, "c": 5.047, "beta": 90}, "sites": [["Ca", "4a", 0, 0.1641, 0], ["Al", "4a", 0.1707, 0.3461, 0.4715], ["Si", "4a", 0.3293, 0.1539, 0.9715], ["N", "4a", 0, 0.2733, 0.5141], ["N", "4a", 0.2191, 0.3747, 0.124], ["N", "4a", 0.2809, 0.1253, 0.624]]}}, "notes_on_the_results": {"notes": ["Relaxed CaAlSiN₃: space group Cc, 12 atoms in the primitive cell, 12.12 Å³ per atom, 3.13 g/cm³", "Neighbours: Ca has 5 N at 2.42 to 2.62 Å [1 more N at 3.21 Å]. Al has 4 N (2 at 1.89, 1 at 1.90 and 1 at 1.92 Å) [AlN₄ tetrahedron, angles 105 to 114°]. Si has 4 N (2 at 1.75, 1 at 1.79 and 1 at 1.80 Å) [SiN₄ tetrahedron, angles 106 to 114°]. N1 has 1 Si at 1.75 Å, 1 Al at 1.89 Å (Si–N–Al 145°) and 3 Ca (1 at 2.51, 1 at 2.54 and 1 at 2.62 Å). N2 has 1 Si at 1.75 Å, 2 Al at 1.89 and 1.90 Å and 1 Ca at 2.42 Å. N3 has 2 Si at 1.79 and 1.80 Å, 1 Al at 1.92 Å and 1 Ca at 2.45 Å. The shortest Ca–Al distance is 3.09 Å, Ca–Si 3.09 Å, Si–Si 3.12 Å, Al–Si 3.13 Å, Al–Al 3.14 Å and Ca–Ca 3.33 Å.", "Formation energy: −1.142 eV per atom, from fcc Ca (space group Fm-3m), fcc Al (space group Fm-3m), Si (space group Fd-3m) and N₂ molecules.", "Magnetism: no moments survive from a start with parallel spins.", "Band gap (revPBE): 3.45 eV, indirect, from a point near k = (0, 0, 0.17) to Γ. At their nearest, the two edges' k-points lie 0.21 Å⁻¹ apart. The least direct gap is 3.48 eV, at Γ. Here k is in the reciprocal axes of the conventional cell."]}, "run_times": {"this_calculation": ["The learned potential PET-MAD, first guess at the structure, which DFT may not use (12 atoms): 11 s on 4 vCPUs (AMD EPYC).", "revPBE single point, 2 runs (12 atoms): 10 s (72 k-points, spin-polarised) and 15 s (256 k-points) on 4 vCPUs (AMD EPYC).", "revPBE relaxation (12 atoms, 72 k-points, 6 steps): 12 s on 4 vCPUs (AMD EPYC).", "revPBE single point with band energies, 2 runs (12 atoms, 72 k-points): 6 s (bands at 15 k-points) and 16 s (bands at 122 k-points) on 4 vCPUs (AMD EPYC).", "Together these used 4.7 vCPU-minutes."]}}